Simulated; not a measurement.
{"formula": "BaRhO3", "space_group": "R-3m", "property": "orbital make-up of the electronic states", "method": {"name": "r²SCAN, with Löwdin's projections of the states", "program": "our DFT code", "known_error": "In our tests on 61 crystals, our DFT code and VASP agreed within 0.05 eV on a centre and 1 point on a share nine times in ten, but another choice of orbitals often changes a share by 10 to 60% of itself, and typically moves a centre by 0.1 eV, or by 0.3 for an early metal's d and 0.7 for a metal's p."}, "notes": ["Our DFT code projects the states on free atoms' orbitals, made orthogonal by Löwdin's method, and our own script averages over energy, so counts and shares are approximate.", "A shell's centre is the mean energy of the middle 80% of its filled states, over all its element's atoms, and its marks are the means around their 10% and 90% points. Its count includes its share of the bonds, so a formally empty shell has one too.", "What a shell has below the lowest energy that is counted, as in the 2s bands of N, O and F, is left out, so its count can be short.", "Energies are from the Fermi level, and states are counted down to −12 eV, or −17 for Ba 5p. A shell may have gaps between its marks, so its centre is a mean and needn't be a level. Weight in a distant band can pull a mark far out, and the centre too.", "Densities of states are of both spins, and are converged to about 5%, except beside narrow peaks and in dips. Those at the Fermi level are averaged over about 0.1 eV, so beside a steep edge they take in its tail.", "The rest of the states lies in shells that aren't named, such as most elements' outer s, or in no orbital, as between the atoms. Most metals' empty p shells aren't projected on, so their neighbours' counts and shares take in part of that weight.", "The empty d shell of Ba is projected on for the shares, and not for the counts.", "The d shell of Ba is wide enough to take in part of the neighbours' states, so its weight at the Fermi level can be too high.", "These states are calculated without spin–orbit coupling, which would split Ba 5p.", "The remaining notes are on the crystal's structure and ground state.", "Without a U, r²SCAN can turn an insulating oxide or halide with moments into a metal.", "r²SCAN can give a metal moments that are too large, or that the real one lacks, and can choose the wrong order."], "caution": "The crystal's structure or ground state is in some doubt; see the notes after the results.", "values": {"filled_shells": {"Ba 5p": {"electrons_per_atom": 5.9, "centre_eV": -11.9, "lower_mark_eV": -12.2, "upper_mark_eV": -11.0}, "Rh 4d": {"electrons_per_atom": 7.0, "centre_eV": -3.83, "lower_mark_eV": -6.6, "upper_mark_eV": -0.5}, "O 2p": {"electrons_per_atom": 5.0, "centre_eV": -3.56, "lower_mark_eV": -6.3, "upper_mark_eV": -1.1}}, "states_at_the_fermi_level_per_eV_per_atom": 0.26, "mean_states_per_eV_per_atom_in_ranges_from_the_fermi_level": {"−1.5 to 0 eV": 0.55, "−0.3 to 0 eV": 0.37, "0 to 0.3 eV": 0.35, "0 to 1.5 eV": 0.19}, "shares_at_the_fermi_level_percent": {"Rh 4d": 54, "O 2p": 40, "Ba 5d": 4, "the rest": 2}, "states_at_the_fermi_level_per_eV_per_atom_of_its_element": {"Ba 5d": 0.05, "Rh 4d": 0.69, "O 2p": 0.17}}, "structure": {"cell": {"a": 5.745, "c": 22.009}, "sites": [["Ba", "3a", 0, 0, 0], ["Ba", "6c", 0, 0, 0.2217], ["Rh", "3b", 0, 0, 0.5], ["Rh", "6c", 0, 0, 0.3828], ["O", "9e", 0.5, 0, 0], ["O", "18h", 0.1537, 0.8463, 0.5593]], "relaxed_in": "r²SCAN", "starting_structure": "a calculated one from the Alexandria database"}, "ground_state": {"method": "r²SCAN", "program": "our DFT code", "energy_above_hull_meV_per_atom": 7, "magnetic_order": "ferromagnetic"}, "notes_on_the_results": {"notes": ["Within 1.5 eV of the Fermi level the density of states, per eV and atom and averaged over about 0.1 eV, is highest (0.84) at −0.45 eV. It stays above half of that from −1.23 to −0.18 eV. Unaveraged, it is under 0.002, as in a gap or a very light band, from about +0.77 to +1.07 eV.", "The remaining notes are on the crystal's structure and ground state.", "The crystal lies 7 meV per atom above another structure of this formula, one from our own calculations in space group Pnma.", "The Rh ions lie on a symmetry axis and, by a rough count from the net moment, may have their d level partly filled, and no run started from a Jahn–Teller distortion that alternates from ion to ion. So r²SCAN could have missed a gap that needs such a distortion, or an order of the orbitals or charges.", "The ground state leaves out spin–orbit coupling, which is strong on Rh, and can change or remove the moments, and with them the order and any gap."]}, "run_times": {"this_property": ["Our DFT code, r²SCAN single point with density of states, 2 runs (15 atoms, 8×8×8 k-mesh, 14×14×14 k-mesh for the density of states, spin-polarised): 1.7 to 1.9 min each on 16 vCPUs (Intel Xeon).", "Of these, the runs added for the analysis of the shells (methods run: r²SCAN) used 28 vCPU-minutes.", "Of these, the runs added for the analysis of the Fermi level (methods run: r²SCAN) used 30 vCPU-minutes.", "A calculation may also rest on runs that weren't added for it."]}}